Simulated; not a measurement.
{"reaction": "GaMe2Cl + H2O → GaMe2(OH) + HCl", "what": "Exchange of Cl in chlorodimethylgallium with H2O, in the gas", "ligands": {"Me": "methyl", "OH": "hydroxo"}, "about": "Each species is calculated as one uncharged molecule in vacuum, in its lowest form found, whatever its form in a real solid, liquid or vapour. Molecules are chosen to fill series, and some have never been made.", "series": ["Exchange of Cl in MMe2Cl with H2O, in the gas", "Exchange of X in GaMe2X with H2O, in the gas", "Exchange of Cl in GaMe2Cl with a co-reactant, in the gas"], "method": {"program": "The DFT code, in Gaussian basis sets, with all electrons and scalar relativity (X2C).", "structures": "Shapes, conformers and spins were searched with the learned potential OrbMol-v2. The lowest few of each spin were then relaxed in PBE0-D3(BJ), which also gave the harmonic vibrations. That used x2c-TZVPPall on C and H, and the energies' basis on other atoms.", "energies": "Single points on those structures, each with a search for lower electronic states, in x2c-TZVPPall (quadruple zeta from K on) with added diffuse functions, and with no counterpoise correction. Open shells are unrestricted, and so is a singlet where that lowers it. Each species has the spin that is lowest in ωB97M-V, which is the main method. ωB97M(2) is a double hybrid.", "CCSD(T)": "On restricted Hartree–Fock orbitals, in x2c-TZVPPall, plus MP2's change on going to x2c-QZVPPall with added diffuse functions. Hf to Hg instead have cc-pwCVTZ-PP and cc-pwCVQZ-PP, with core potentials. The valence is correlated, with any shells just under it, and the rest is frozen. It isn't extrapolated to a complete basis.", "thermal_terms": "An ideal gas at 1 bar, of rigid rotors with PBE0-D3(BJ)'s unscaled harmonic vibrations. The entropy of modes under about 100 cm⁻¹ is damped by Grimme's formula. Only one conformer counts, so entropies and free energies of floppy molecules are rough. All the methods share these terms, and the spin–orbit shift.", "charges_and_bond_orders": "Intrinsic charges and spin populations come from the DFT code's own form of intrinsic atomic orbitals, and bond orders are Wiberg–Mayer indices in similar orbitals.", "spin_orbit_coupling": "Only degenerate radicals' first-order lowering is counted, from their PBE0 orbitals, or for a free atom from the DFT code's built-in PBE atom."}, "check_against_measurements": "This reaction counts as unchecked, as the check had too few cases like it. On 30 measured exchange enthalpies (nearly all the mean, per ligand, of replacing all of a centre's halides, methyls or hydrides with HF or water), ωB97M-V is off by a mean of 5 kJ/mol (11%), and passes the marks that were set beforehand.", "check_of_the_search": "Of 139 random reactions that were searched again, with 2.5 times the effort and other random starts, 0 of 263 species and 2 of 32 saddles came out over 4 kJ/mol lower. The largest fall in a barrier was 41 kJ/mol (13%). The reaction enthalpies moved by a mean of 0.1 kJ/mol (0.04%). That leaves out 1 whose repeat hadn't ended.", "products_less_reactants": {"enthalpy_at_298_K_kJ_per_mol": {"ωB97M-V": 64.9, "PBE0-D3(BJ)": 69.1, "r²SCAN-D4": 64.0, "ωB97M(2)": 61.9, "CCSD(T)": 61.6}, "agreement": "The 5 values agree on its sign. They span 7 kJ/mol, or 12% of ωB97M-V's.", "its_parts_kJ_per_mol": {"ωB97M-V electronic energy": 72.2, "spin–orbit shift": 0.0, "PBE0-D3(BJ) zero-point energy": -6.5, "heating to 298 K": -0.8}, "PBE0-D3(BJ)_entropy_at_298_K_J_per_mol_K": 1, "ωB97M-V_Gibbs_energy_at_1_bar_kJ_per_mol": {"298 K": 65, "500 K": 64, "700 K": 63}, "D3(BJ)_dispersion's_part_of_PBE0's_value_kJ_per_mol": 1.6}, "barrier": {"path": "One step, in the reactant's spin, in which one molecule of the co-reactant binds to the centre, and passes a hydrogen to the leaving ligand's donor atom. No other mechanism was searched, and one may be faster. Any complex of the two reactants isn't calculated here. Where a Lewis acid meets a base such as NH3 or H2O, the barrier from their complex can be higher by 100 kJ/mol or more.", "no_result": "In 48 tries the learned potential OrbMol-v2 found no saddle point that joins these reactants and products. That doesn't show that there is none."}, "species": [{"species": "GaMe2Cl", "name": "chlorodimethylgallium", "formula": "C2H6ClGa", "spin": "singlet", "starts_relaxed": {"by the learned potential": 16, "by DFT, until clearly higher": 1}, "in_PBE0-D3(BJ)": {"bonds_to_the_centre": [{"ligand": "Me", "count": 2, "distances_Å": {"Ga–C": 1.942}, "bond_order": 0.88, "relaxed_force_constant_N_per_m": 244, "ligand's_intrinsic_charge_e": -0.28}, {"ligand": "Cl", "count": 1, "distances_Å": {"Ga–Cl": 2.169}, "bond_order": 0.94, "relaxed_force_constant_N_per_m": 205, "ligand's_intrinsic_charge_e": -0.37}], "angles_degrees": {"C–Ga–C": [133], "C–Ga–Cl": [113]}, "centre's_charge_e": {"intrinsic": 0.92, "Bader": 1.39}, "dipole_moment_D": 2.95, "highest_filled_level_eV": -7.84, "orbital_gap_eV": 6.94, "zero_point_energy_kJ_per_mol": 191.0, "entropy_at_298_K_J_per_mol_K": 356, "strongest_harmonic_infrared_bands_[cm⁻¹,km/mol]": [[383, 60], [619, 42], [750, 32], [786, 71], [1230, 17]], "atoms_Å": "Ga 0.000 0.000 0.000; C 0.459 -0.712 -1.748; H -0.442 -0.772 -2.360; H 1.148 -0.028 -2.246; H 0.916 -1.699 -1.684; C 0.182 -0.686 1.807; H 0.639 -1.675 1.826; H -0.803 -0.737 2.275; H 0.790 0.001 2.398; Cl -0.910 1.967 -0.086"}}, {"species": "H2O", "name": "water", "formula": "H2O", "smiles": "O", "spin": "singlet"}, {"species": "GaMe2(OH)", "name": "hydroxodimethylgallium", "formula": "C2H7GaO", "spin": "singlet", "starts_relaxed": {"by the learned potential": 24, "by DFT, until clearly higher": 1}, "in_PBE0-D3(BJ)": {"bonds_to_the_centre": [{"ligand": "Me", "count": 1, "distances_Å": {"Ga–C": 1.944}, "bond_order": 0.88, "relaxed_force_constant_N_per_m": 244, "ligand's_intrinsic_charge_e": -0.29}, {"ligand": "Me", "count": 1, "distances_Å": {"Ga–C": 1.954}, "bond_order": 0.86, "relaxed_force_constant_N_per_m": 234, "ligand's_intrinsic_charge_e": -0.31}, {"ligand": "OH", "count": 1, "distances_Å": {"Ga–O": 1.796}, "bond_order": 0.87, "relaxed_force_constant_N_per_m": 343, "ligand's_intrinsic_charge_e": -0.46}], "angles_degrees": {"C–Ga–C": [131], "C–Ga–O": [112, 117]}, "centre's_charge_e": {"intrinsic": 1.06, "Bader": 1.47}, "dipole_moment_D": 1.89, "highest_filled_level_eV": -7.75, "orbital_gap_eV": 7.25, "zero_point_energy_kJ_per_mol": 223.3, "entropy_at_298_K_J_per_mol_K": 359, "strongest_harmonic_infrared_bands_[cm⁻¹,km/mol]": [[403, 86], [609, 46], [668, 102], [777, 53], [831, 102]], "atoms_Å": "Ga 0.000 0.000 0.000; C 0.017 -1.740 0.866; H 1.021 -2.158 0.943; H -0.617 -2.433 0.313; H -0.399 -1.650 1.872; C 1.455 1.198 -0.515; H 1.291 2.194 -0.100; H 1.487 1.298 -1.603; H 2.424 0.834 -0.175; O -1.669 0.552 -0.367; H -1.722 1.410 -0.788"}}, {"species": "HCl", "name": "hydrogen chloride", "formula": "HCl", "smiles": "Cl", "spin": "singlet"}], "run_times": ["search over shapes, conformers and spins, with the learned potential OrbMol-v2, 4 runs (2 to 11 atoms): 9 to 30 s each on 4 vCPUs (AMD EPYC).", "PBE0-D3(BJ) relaxations and vibrations, in the DFT code, 4 runs (2 to 11 atoms): 4 to 94 s each on 4 vCPUs (AMD EPYC).", "single points in four functionals, with PBE0's charges and bond orders, in the DFT code, 4 runs (2 to 11 atoms): 8 to 62 s each on 4 vCPUs (AMD EPYC).", "CCSD(T) in a triple-zeta basis, and MP2 in a quadruple-zeta one, in the DFT code (10 atoms): 34 s on 8 vCPUs (AMD EPYC).", "CCSD(T) in a triple-zeta basis, and MP2 in a quadruple-zeta one, in the DFT code, 2 runs (2 to 3 atoms): 3 s each on 4 vCPUs (AMD EPYC).", "CCSD(T) in a triple-zeta basis, and MP2 in a quadruple-zeta one, in the DFT code (11 atoms): 18 s on 16 vCPUs (AMD EPYC).", "search for the saddle point, with the learned potential OrbMol-v2 (13 atoms): 671 s on 4 vCPUs (AMD EPYC)."]}